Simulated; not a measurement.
{"formula": "Ag3Au2Br8", "space_group": "P-1", "property": "electric field gradients and quadrupole couplings", "method": {"name": "r²SCAN+rVV10", "program": "dft", "known_error": "These runs use's own PAW data, which differ from the ground state's."}, "notes": ["The gradients are for atoms at rest. Vzz is the tensor's principal value of largest size. A coupling is the size of eQVzz/h, for the isotope's tabulated quadrupole moment Q (Stone, IAEA, INDC(NDS)-0833, 2021). A site's number counts its element's sites in the structure's order.", "Spin–orbit coupling is left out, which can move the gradients at and beside Au. In our tests it moved some heavy elements' by next to nothing, and Bi's in Bi₂Se₃ by over half."], "caution": "The crystal's structure or ground state is in some doubt; see the notes after the results.", "structure": {"cell": {"a": 7.185, "b": 7.367, "c": 9.384, "alpha": 106.48, "beta": 117.09, "gamma": 111.21}, "sites": [["Ag", "1a", 0, 0, 0], ["Ag", "2i", -0.1729, 0.6749, 0.5271], ["Au", "2i", 0.0868, 0.6892, 0.2493], ["Br", "2i", 0.1537, 0.1319, 0.774], ["Br", "2i", 0.3129, 0.4949, 0.266], ["Br", "2i", 0.3921, 0.9917, 0.245], ["Br", "2i", 0.2299, 0.6263, 0.7621]], "relaxed_in": "r²SCAN+rVV10", "starting_structure": "a calculated one from the Alexandria database"}, "values": {"sites": {"Ag1": {"Vzz_1e21_V_per_m2": -5.97, "asymmetry": 0.35}, "Ag2": {"Vzz_1e21_V_per_m2": -4.73, "asymmetry": 0.47}, "Au": {"Vzz_1e21_V_per_m2": 10.1, "asymmetry": 0.05, "Vzz_axis": "at 89° to its shortest bond (to Br)", "isotope": "197Au", "quadrupole_coupling_size_MHz": 134, "highest_NQR_line_MHz": 66.9}, "Br1": {"Vzz_1e21_V_per_m2": 41.1, "asymmetry": 0.24, "isotope": "79Br", "quadrupole_coupling_size_MHz": 307, "highest_NQR_line_MHz": 155}, "Br2": {"Vzz_1e21_V_per_m2": 40.5, "asymmetry": 0.21, "isotope": "79Br", "quadrupole_coupling_size_MHz": 302, "highest_NQR_line_MHz": 152}, "Br3": {"Vzz_1e21_V_per_m2": 45.7, "asymmetry": 0.5, "isotope": "79Br", "quadrupole_coupling_size_MHz": 341, "highest_NQR_line_MHz": 178}, "Br4": {"Vzz_1e21_V_per_m2": 42.0, "asymmetry": 0.33, "isotope": "79Br", "quadrupole_coupling_size_MHz": 314, "highest_NQR_line_MHz": 160}}}, "ground_state": {"method": "r²SCAN+rVV10", "program": "dft", "energy_above_hull_meV_per_atom": 37, "magnetic_order": "none"}, "notes_on_the_results": {"notes": ["By Löwdin's projections in the DFT code, Au's d orbitals hold 9.49 electrons, and dxy + dx²−y² − (dxz + dyz)/2 − dz² is −0.38, with z along the axis of Vzz. These counts move charge from anions to cations, so they compare only between sites with like neighbours, and to about 0.03 electron. A positive imbalance makes Vzz more positive, but uneven p orbitals, which aren't counted, often outweigh it.", "The gradient at Au is less sure than the known error says. Those of linear gold(I) were 11 to 38% too small, and those of square-planar gold(III) up to 1.9 mm/s off, most of all where the measured one is near zero.", "At Ag1, Ag2, Br1, Br2, Br3 and Br4, a coarser mesh of k-points may change the gradient by up to a quarter, or by 0.04 × 10²¹ V/m² where it is small.", "The remaining notes are on the crystal's structure and ground state.", "The crystal's relaxation moved far from the starting structure.", "The crystal's strongest bonds, judged by their lengths, formed layers before its relaxation, and now form a three-dimensional network.", "In our runs, under 1% of the halogen-rich crystals that began from a measured structure were metals without moments. So the real crystal may distort, split its valences or take moments, and have a gap, though HSE06 seldom opened one in such a metal's own structure."]}, "run_times": {"this_property": ["r²SCAN+rVV10 single point with electric field gradients (13 atoms, 567 k-points): 45 s on 16 vCPUs (Intel Xeon).", "r²SCAN+rVV10 single point with electric field gradients on a coarser k-mesh as a check (13 atoms, 288 k-points): 3.4 min on 4 vCPUs (Intel Xeon).", "r²SCAN+rVV10 single point (13 atoms, 288 k-points): 74 s on 16 vCPUs (Intel Xeon).", "Together these used 45 vCPU-minutes."]}}